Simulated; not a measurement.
{"formula": "Sr2VMoO6", "space_group": "P2/m", "property": "orbital make-up of the electronic states", "method": {"name": "r²SCAN+U (U = 1 eV on V and 2.7 eV on Mo), with Löwdin's projections of the states", "program": "our DFT code", "known_error": "In our tests on eleven compounds of Cr to Ni, VASP's U, which acts on other orbitals than our DFT code's, gave the d states 1 to 9 points more of the valence edge, in one made the lowest empty state another band's, and moved the d states' centre up by up to 0.4 eV and the anion's p down by up to 0.6 in the five where those were compared, while another choice of orbitals often changes a share by 10 to 60% of itself."}, "notes": ["Our DFT code projects the states on free atoms' orbitals, made orthogonal by Löwdin's method, and our own script averages over energy, so counts and shares are approximate.", "A shell's centre is the mean energy of the middle 80% of its filled states, over all its element's atoms, and its marks are the means around their 10% and 90% points. Its count includes its share of the bonds, so a formally empty shell has one too.", "What a shell has below the lowest energy that is counted, as in the 2s bands of N, O and F, is left out, so its count can be short.", "Energies are from the valence-band top, and states are counted down to −12 eV. A shell may have gaps between its marks, so its centre is a mean and needn't be a level. Weight in a distant band can pull a mark far out, and the centre too.", "The U lowers the filled states of the shell that it acts on and raises the empty ones, so these figures depend on its size.", "The shares of the highest filled and the lowest empty state are means over any states that are degenerate with them. Those within 0.3 eV can differ, since a flatter band nearby can outweigh that state.", "The rest of the states lies in shells that aren't named, such as most elements' outer s, or in no orbital, as between the atoms. Most metals' empty p shells aren't projected on, so their neighbours' counts and shares take in part of that weight.", "The empty d shell of Sr is projected on for the shares, and not for the counts.", "The d shell of Sr is wide enough to take in part of the neighbours' states, so its weight in the filled states can be too high.", "The remaining notes are on the crystal's structure and ground state.", "In r²SCAN+U, our DFT code puts Mo₂O₃, of which our lists have no measured sample, 0.2 eV per Mo below a mixture of Mo and MoO₂, with the metal at its fitted energy. VASP, whose U acts on other orbitals, puts it 0.1 eV above. So the energy of a reaction in which trivalent Mo changes its valence is unsure by a few tenths of an eV per Mo, which can bear on the energy above the hull.", "The gap in r²SCAN+U may be too narrow, but a U on Mo or W can also open a gap in a crystal that is really a metal.", "r²SCAN+U can choose the wrong magnetic order, or give one to a crystal that really has none.", "With a U, an order of the d orbitals can distort a crystal far more than it really does."], "caution": "The crystal's structure or ground state is in some doubt; see the notes after the results.", "structure": {"cell": {"a": 5.544, "b": 3.973, "c": 5.547, "beta": 90.92}, "sites": [["Sr", "1a", 0, 0, 0], ["Sr", "1g", 0.5, 0, 0.5], ["V", "1e", 0.5, 0.5, 0], ["Mo", "1f", 0, 0.5, 0.5], ["O", "1c", 0, 0, 0.5], ["O", "1d", 0.5, 0, 0], ["O", "2n", 0.2398, 0.5, 0.2339], ["O", "2n", 0.256, 0.5, 0.7306]], "relaxed_in": "r²SCAN+U (U = 1 eV on V and 2.7 eV on Mo)", "starting_structure": "a calculated one from the Materials Project"}, "values": {"filled_shells": {"V 3d": {"electrons_per_atom": 3.1, "centre_eV": -2.82, "lower_mark_eV": -5.9, "upper_mark_eV": -0.1}, "Mo 4d": {"electrons_per_atom": 3.7, "centre_eV": -5.27, "lower_mark_eV": -7.2, "upper_mark_eV": -0.6}, "O 2p": {"electrons_per_atom": 5.1, "centre_eV": -4.29, "lower_mark_eV": -6.6, "upper_mark_eV": -2.4}}, "shares_within_0.3_eV_of_the_valence_band_top_percent": {"V 3d": 67, "O 2p": 22, "Mo 4d": 7, "Sr 4d": 2, "the rest": 2}, "shares_within_0.3_eV_of_the_conduction_band_bottom_percent": {"Mo 4d": 58, "O 2p": 29, "V 3d": 7, "Sr 4d": 3, "the rest": 3}, "shares_of_the_highest_filled_state_percent": {"V 3d": 74, "O 2p": 21, "Sr 4d": 2, "the rest": 3}, "shares_of_the_lowest_empty_state_percent": {"Mo 4d": 66, "O 2p": 30, "Sr 4d": 3, "the rest": 2}}, "ground_state": {"method": "r²SCAN+U", "program": "our DFT code", "energy_above_hull_meV_per_atom": 18, "magnetic_order": "antiferromagnetic"}, "notes_on_the_results": {"notes": ["The remaining notes are on the crystal's structure and ground state.", "The crystal's relaxation began in space group Cmmm with 20 atoms in the primitive cell, and didn't keep that symmetry.", "Another structure of this formula, one built by analogy with a form of Sr₂MnMoO₆, in space group I4/m, lies 10 meV per atom below the crystal.", "The lowest calculated mixture of competing phases rests on the fitted energy of Mo, with which that metal's compounds are usually off by 0.1 eV for each of its atoms, and seldom by over 0.3. Alloys and other metal-rich compounds of Mo are left out in r²SCAN+U, and one of them might lower the mixture.", "Against the structure on which the magnetic orders were first compared, the lowest one's relaxation strains the crystal by up to 1.2% and shifts atoms by up to 0.11 Å.", "The electrons with a U may settle in several states, and this is the lowest that a search found in this cell."]}, "run_times": {"this_property": ["Our DFT code, r²SCAN+U single point with density of states, 2 runs (40 atoms, 75 k-points, 405-point k-mesh for the density of states, spin-polarised): 6.1 to 16 min each on 16 vCPUs (Intel Xeon).", "Of these, the runs added for the analysis of the shells (methods run: r²SCAN+U) used 4.3 vCPU-hours.", "Of these, the runs added for the analysis of the band edges (methods run: r²SCAN+U) used 97 vCPU-minutes.", "A calculation may also rest on runs that weren't added for it."]}}